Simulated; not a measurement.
{"formula": "Sr2CoRhO6", "space_group": "C2/m", "property": "magnetic ordering temperature, exchange couplings and magnons", "method": {"name": "r²SCAN linear response, with a classical Monte Carlo", "program": "The DFT code and UppASD 6.0.2", "known_error": "For each of ten metals of 3d elements in our tests, it gave too high an ordering temperature, by a factor of up to two, and for SrFeO₃ by four."}, "notes": ["These values belong to the calculated collinear order, which may well not be the real one, and another order would have others.", "The spins are turned slightly, with all the electrons free to relax, and the energy is mapped on E = −Σ J e·e over pairs of unit vectors, so a positive J favours parallel spins.", "The response is on a k-mesh of 729 points, with 112 empty bands and a smearing of 0.1 eV.", "The response leaves out the U with which the crystal was relaxed.", "The model leaves out anisotropy, which can hold a collinear order against a small gain.", "The Curie–Weiss temperature is much rougher than an ordering temperature, and can have the wrong sign where couplings compete.", "A coupling's neighbours are the number of such pairs that an atom of its first site has, on average.", "An element's sites are numbered as they come in the structure.", "The remaining notes are on the crystal's structure and ground state.", "r²SCAN+U can choose the wrong magnetic order, or give one to a crystal that really has none."], "caution": "Some of these results are doubtful; see the notes after them.", "values": {"model_keeps_the_order": false, "mean_spins_with_what_they_induce_μB": {"Co": 5.98}}, "structure": {"cell": {"a": 7.637, "b": 7.976, "c": 5.455, "beta": 134.11}, "sites": [["Sr", "4g", 0, 0.249, 0], ["Co", "2c", 0, 0, 0.5], ["Rh", "2d", 0, 0.5, 0.5], ["O", "4h", 0, 0.256, 0.5], ["O", "4i", 0.2112, 0, 0.4324], ["O", "4i", 0.2894, 0, 0.0105]], "relaxed_in": "r²SCAN+U (U = 2.3 eV on Co)", "starting_structure": "a calculated one from the Alexandria database"}, "ground_state": {"method": "r²SCAN+U", "program": "dft", "energy_above_hull_meV_per_atom": 0, "magnetic_order": "ferromagnetic", "kind_of_order_is_decided_in_this_method": false}, "notes_on_the_results": {"notes": ["An oxide or a halide without a gap is often a false metal, whose couplings can be far from the real crystal's.", "In this calculation it is a metal. The moments on Rh (1.04 μB), O3 (0.26 μB), O1 (0.24 μB) and O2 (0.28 μB) count as induced, and not as spins.", "All of one atom's couplings add up to: Co +14.5 meV. The model fades them out between 7 and 14 Å, and each sum is of the faded ones, though the chief couplings are given whole. Couplings that aren't listed change these sums markedly.", "Cooled in UppASD, the model ends in another collinear order, 42 meV per spin below this order. That gain is 85.1% of the cooled state's energy. In that state the Co–Co pairs at 7.64 Å that are parallel in this order have a mean cosine of −1.00, and the Co–Co pairs at 7.98 Å that are parallel in this order have a mean cosine of −1.00.", "In a classical Monte Carlo (UppASD) the cooled state orders at 257 K, against 377 K in mean field. Since that state isn't the collinear order that was calculated, neither of its temperatures is given as a value. Couplings from small turns may not hold so far from the calculated order, so they suggest only that turning some spins would lower it.", "The remaining notes are on the crystal's structure and ground state.", "The crystal's relaxation began in space group P-1 with 10 atoms in the primitive cell, and ended within 0.03 Å of the higher symmetry of space group C2/m.", "The crystal comes out as a metal with its U, which suits insulators: a U favours moments, and an order of charges or orbitals that would open a gap can be missed.", "The ground state leaves out spin–orbit coupling, which is strong on Rh, and can change or remove the moments, and with them the order and any gap."]}, "run_times": {"this_property": ["r²SCAN single point (10 atoms, 5×5×5 k-mesh, spin-polarised, light settings): 50 s on 4 vCPUs (AMD EPYC).", "r²SCAN single point with exchange couplings (10 atoms, 9×9×9 k-mesh, spin-polarised): 24 min on 16 vCPUs (AMD EPYC).", "UppASD, classical Heisenberg Monte Carlo temperature scan with the model's ground state (1 spin and 43 couplings per cell, supercells of some thousands of spins): 26 s on 16 vCPUs (AMD EPYC).", "Together these used 6.5 vCPU-hours."]}}